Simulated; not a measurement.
{"film": "amorphous In–Ga–Zn oxide (In:Ga:Zn = 3:2:1)", "defect": "an oxygen vacancy", "method": "Plane-wave PAW DFT in VASP 6.6.1, with the potentials In_d, Ga_d_GW, Zn, O and H, at 450 eV, in a periodic amorphous cell of about 72 metal atoms, made self-consistent at the one k-point (¼, ¼, ¼). Each run begins with a rough one in PBEsol, which in a charged cell gives a BRMIX warning, as it starts from neutral atoms. Every run is a single point at a structure that r²SCAN relaxed in our DFT code, in a cell that a learned potential had quenched. A defect's structure is a minimum from a search about one site. It needn't be the lowest there, nor its charge the stable one. The cell has one defect for about 100 O, and a uniform background cancels any charge. Its O are matched to the perfect film's by the least movement, which also names any vacant site, and a distance from the defect is from the nearest of that site and its H. r²SCAN and LAK are meta-GGAs, and HSE06 is a screened hybrid. A quadrupole coupling, as NMR sees it, is C_Q = eQV_zz/h, where V_zz is the largest principal value in size of the electric field gradient at the nucleus, with the atoms at rest and no spin. η is that tensor's asymmetry, from 0 to 1, and near 1 the sign of C_Q means little. Q is 2.85783 for ²H, −25.58 for ¹⁷O, 772 for ¹¹⁵In, 107 for ⁷¹Ga and 122 for ⁶⁷Zn, in mb (Pyykkö, Mol. Phys. 116, 1328, 2018), the last good to 8%. The cores are frozen, so their polarisation is left out. The atoms described are any H, any hydroxyl's O, the nearest metal to any H on metal and, where electrons are trapped, the nearby metal or pair of metals whose spheres gain most s electrons in r²SCAN. Beside an H, those must also match the metals that hold the electrons in our DFT code. If that leaves no O or no metal, the most changed one is added, which is that within 4 Å whose 1s level the defect moves most, up or down. In, Ga and Zn count as bonded to O within 2.65, 2.35 and 2.5 Å, and to H within 2.45, 2.2 and 2.25, and H to O within 1.3.", "film's_making": "The film is modelled by 8 cubic, periodic and stoichiometric cells of 174 atoms, with no surface and no hydrogen of their own. A learned potential cooled each from a melt, at 10 K/ps from 1,900 to 700 K, at no pressure. r²SCAN relaxed the cells to zero pressure, though a cube keeps a shear stress of about 1 GPa, and aged them: it put a vacancy (neutral, and +2) or a proton at each O, or a hydride beside each metal atom, relaxed, undid that and relaxed again, and kept any form that was over 0.04 eV lower with no O–O or metal–metal bond. A wider search can still find lower ones. A sputtered or ALD film isn't made so, and its structure may differ.", "known_errors": "Against PySCF's r²SCAN with all electrons in 11 small molecules, the gradients at In, Ga and Zn were on average 10 to 12% too small with the usual potentials, and 2 to 4% with semicore ones, which free the next s and p shells. With either they were about 4% too small at O, and 3% too large at H. In four cells of amorphous InGaZnO₄, semicore potentials raised In's by 10%, Ga's by 9% and Zn's by 4%. No value here is corrected for that. In five defects' cells with the usual potentials, a cutoff of 600 eV or four k-points moved an element's in r²SCAN by under 1% on average. No larger cell was tried, and no second code has repeated a film.", "lab_check": "Against seven measured couplings of Zn, Ga and O in crystalline oxides and hydroxides, r²SCAN's median miss was 20%, which misses our bar of 15%, LAK's 20% and HSE06's 18%. r²SCAN's were 20 to 26% too small at three Ga, 43% at the one Zn, and up to 17% too large at three O. With semicore potentials, which we tried afterwards, its median miss was 18%. We found none at In or H, or in a film.", "series": "Quadrupole couplings: oxygen vacancies in amorphous In–Ga–Zn oxide (In:Ga:Zn = 3:2:1)", "cell": {"name": "cell 3, site 118", "atoms_with_no_defect": "In36 Ga24 Zn12 O102", "side_Å": 12.99, "film's_density_g/cm³": 6.15}, "charge": "0", "metals_about_the_vacant_site_in_the_perfect_film": "InGaZn", "atoms_within_4_Å_of_the_defect_or_described_below,_by_their_numbers_in_this_cell,_xyz_in_Å": "the vacant site: 0.00 0.00 0.00; O 125: -1.03 0.94 1.05; Zn 66: -2.06 -0.23 -0.21; O 170: 1.14 -0.79 -1.65; In 27: 1.45 1.29 -1.30; Ga 51: 0.20 0.68 2.38; O 134: 1.80 1.15 1.38; Ga 44: 1.02 -2.34 -0.54; O 169: -1.89 -0.56 -2.16; O 137: 2.06 -1.90 0.90; O 164: 0.13 -1.14 2.84; O 73: -2.35 -1.76 0.92; O 146: -0.57 -2.90 -1.18; Zn 63: -0.25 -1.19 -3.00; O 92: -0.09 1.92 -2.60; Ga 57: -2.17 2.41 0.80; O 135: -2.97 1.48 -0.57; O 89: 3.41 0.38 -0.94; O 147: -0.80 3.47 -0.23; Ga 39: -1.36 -2.21 2.49; In 0: 3.44 -0.18 1.16; O 126: 1.98 3.17 -0.57; Zn 62: -2.02 1.16 -3.12; O 131: -0.43 -3.59 1.50; Ga 52: 1.85 -2.21 2.78", "nuclei": [{"nucleus": "¹⁷O of atom 125", "is": "the most changed O within 4 Å", "neighbours_(and_how_many_O_each_metal_has)": "Ga at 1.83 Å (3 O), Ga at 1.88 Å (4 O), Zn at 2.01 Å (4 O)", "from_the_defect_Å": 1.74, "in_the_perfect_film": "Ga at 1.85 Å (4 O), Ga at 1.97 Å (5 O), In at 2.25 Å (6 O), In at 2.63 Å (6 O)", "moved_from_there_Å": 1.5, "in_the_perfect_film_in_r²SCAN": {"C_Q_MHz": 3.9, "η": 0.57}, "C_Q_MHz": {"r²SCAN": 4.52, "LAK": 4.22, "HSE06": 4.69}, "η": {"r²SCAN": 0.33, "LAK": 0.32, "HSE06": 0.38}}, {"nucleus": "⁷¹Ga of atom 51", "is": "a metal with a share of the trapped electrons", "neighbours": "O at 1.83, 1.88 and 1.95 Å; nearest metal In at 2.63 Å", "from_the_defect_Å": 2.48, "in_the_perfect_film": "O at 1.81, 1.84, 1.85 and 1.88 Å; nearest metal Ga at 3.10 Å", "moved_from_there_Å": 0.7, "s_electrons_gained_in_r²SCAN": 0.07, "in_the_perfect_film_in_r²SCAN": {"C_Q_MHz": -12.2, "η": 0.97}, "C_Q_MHz": {"r²SCAN": 13.9, "LAK": 14.7, "HSE06": 14.5}, "η": {"r²SCAN": 0.84, "LAK": 0.94, "HSE06": 0.83}}], "other_atoms_within_4_Å": {"columns": "the atom (and its neighbours), its distance from the defect in Å, C_Q in MHz in the perfect film in r²SCAN, the same here in r²SCAN, LAK and HSE06, and η here in r²SCAN", "rows": ["Zn 66 (4 O) 2.09 9.7 31.4 32.1 31.6 0.39", "O 170 (In2GaZn) 2.15 1.69 1.91 1.87 1.96 0.86", "In 27 (5 O, was 6 O) 2.33 -106 307 303 325 0.30", "O 134 (InGa2) 2.54 4.95 3.49 3.34 3.58 0.53", "Ga 44 (4 O) 2.60 -20.5 -24.8 -25.0 -26.0 0.48", "O 169 (InZn3) 2.93 -2.51 2.68 2.60 2.73 0.48", "O 137 (In2Ga2) 2.94 3.40 3.87 3.62 4.03 0.80", "O 164 (Ga3) 3.07 5.52 5.68 5.32 5.91 0.42", "O 73 (In2GaZn) 3.07 -2.72 -2.87 -2.82 -2.88 0.76", "O 146 (In2Ga) 3.18 -4.15 -4.14 -4.01 -4.24 0.77", "Zn 63 (4 O) 3.23 20.8 16.6 16.9 16.9 0.84", "O 92 (In2GaZn) 3.24 2.67 2.68 2.51 2.84 0.09", "Ga 57 (4 O, was 5 O) 3.34 -25.4 -30.7 -30.9 -32.1 0.72", "O 135 (InGaZn) 3.37 6.76 4.92 4.63 5.08 0.58", "O 89 (In3Ga) 3.56 -3.42 -2.70 -2.64 -2.71 0.46", "O 147 (InGa3, was Ga3) 3.57 4.84 4.17 3.99 4.23 0.65", "Ga 39 (5 O) 3.60 5.0 -4.5 -4.7 -4.8 0.87", "In 0 (6 O) 3.64 208 216 213 226 0.83", "O 126 (InGaZn) 3.78 5.09 5.06 4.74 5.23 0.59", "Zn 62 (5 O) 3.89 -14.3 -18.6 -18.9 -19.1 0.80", "O 131 (In2Ga) 3.92 -3.54 -3.40 -3.30 -3.49 0.73", "Ga 52 (5 O) 4.00 19.8 -15.1 -15.3 -15.6 0.90"]}, "run_times": ["r²SCAN ground state, with core levels and field gradients, in VASP, 2 runs (173 to 174 atoms): 928 to 1,890 s each on 16 vCPUs (AMD EPYC).", "LAK ground state, with core levels and field gradients, in VASP (173 atoms): 908 s on 16 vCPUs (AMD EPYC).", "HSE06 ground state, with core levels and field gradients, in VASP (173 atoms): 3,550 s on 16 vCPUs (AMD EPYC)."]}